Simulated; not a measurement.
{"formula": "V3Cr2Ga3", "space_group": "Imm2", "property": "magnetic ground state among collinear orders", "method": {"name": "r²SCAN", "program": "dft", "known_error": "On metals of V to Ni other than oxides and halides in our tests, it told rightly whether a magnet has a net moment or is an antiferromagnet in 82 of 96, made strong magnets' net moments 14% too large on average, and gave moments to 13 of 22 that have no magnetic order. Its competing phases and elements may have used any of our builds. Put on one zero, their energies agreed within 0.13 meV per atom in nine of ten, but about one magnetic run in fifty ended in another state."}, "notes": ["The moments are spins alone, and a site's is that within a sphere whose radius is about 0.4 of its atom's shortest bond.", "A label such as V3 counts that element's sites, in the structure's order.", "The polarisation is averaged over about 0.1 eV.", "Moments that are too large can reverse the polarisation's sign, as they do in iron.", "r²SCAN puts the magnetic metals Cr, Fe and Co too low in energy beside many of their compounds, so one that has been made can seem unstable, most of all where that element is among its competing phases.", "In our tests r²SCAN made most magnetic metals' net moments too large, a few by over half. A weak moment can be several times too large, and even a large one may not be real.", "r²SCAN's large moments on V made several metals' volumes over 5% too large in our tests."], "caution": "Some of these results are doubtful; see the notes after them.", "structure": {"cell": {"a": 3.149, "b": 4.237, "c": 16.96}, "sites": [["V", "2a", 0, 0, 0], ["V", "2a", 0, 0, 0.2497], ["V", "2b", 0, 0.5, 0.111], ["Cr", "2b", 0, 0.5, 0.3793], ["Cr", "2b", 0, 0.5, 0.8621], ["Ga", "2a", 0, 0, 0.4831], ["Ga", "2a", 0, 0, 0.7515], ["Ga", "2b", 0, 0.5, 0.6257]], "relaxed_in": "r²SCAN", "starting_structure": "a calculated one from the Alexandria database"}, "values": {"magnetic_order": "ferrimagnetic", "kind_of_order_is_decided_in_this_method": true, "net_moment_μB_per_formula_unit": 2.36, "magnetisation_T": 0.24, "site_moments_μB": {"V3": 1.81, "V2": 1.76, "V1": -1.79, "Cr1": 2.57, "Cr2": -2.32}, "spin_polarisation_at_fermi_level_percent": 16, "list_of_orders": [{"order": "the ground state's order (spins opposed in all of the Cr–V pairs at 2.53 Å, all of the Cr–Cr pairs at 2.66 Å and half of the V–V pairs at 3.00 Å)", "energy_meV_per_magnetic_atom": -190}, {"order": "spins opposed in all of the Cr–V pairs at 2.53 Å, all of the Cr–Cr pairs at 2.66 Å and none of the V–V pairs at 3.00 Å", "energy_meV_per_magnetic_atom": -175}, {"order": "spins opposed in half of the Cr–V pairs at 2.53 Å, half of the Cr–Cr pairs at 2.66 Å and all of the V–V pairs at 3.00 Å", "energy_meV_per_magnetic_atom": -56}, {"order": "Cr opposed to V (spins opposed in all of the Cr–V pairs at 2.53 Å, none of the Cr–Cr pairs at 2.66 Å and none of the V–V pairs at 3.00 Å) (1.6 μB on Cr)", "energy_meV_per_magnetic_atom": -11.6}, {"order": "spins opposed in all of the Cr–V pairs at 2.53 Å, none of the Cr–Cr pairs at 2.66 Å and all of the V–V pairs at 3.00 Å (1.1 to 1.6 μB on V and 1.1 μB on Cr)", "energy_meV_per_magnetic_atom": 0}]}, "ground_state": {"method": "r²SCAN", "program": "dft", "energy_above_hull_meV_per_atom": 84}, "notes_on_the_results": {"notes": ["By their coarse meshes of k-points, the list's energies can be several meV off.", "The crystal's relaxation began in space group C2/m with 8 atoms in the primitive cell, and didn't keep that symmetry.", "Spins are opposed in all of the Cr2–V2 pairs at 2.47 Å and in all of the Cr1–V1 pairs at 2.58 Å.", "This is the lowest state found from 36 collinear starts. The list's distances and energies, per V or Cr atom, are from rougher runs with fewer k-points, on one structure from earlier in the search, far from the final one. With the two compared states relaxed and with the full k-points, this state lies 116 meV per V or Cr atom below the state that parallel spins led to. Some spins of a parallel start turned over by themselves, so there is no relaxed parallel state to compare with."]}}